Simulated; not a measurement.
{"formula": "Si2Se3S", "space_group": "Cm", "property": "point defect", "of": {"defect": "N on S's site"}, "method": {"name": "HSE06 supercell at one k-point, with the atoms held where r²SCAN+rVV10 left them after a search in PBEsol, and corrected for its size", "program": "VASP 6.6.1, with our DFT code for the band gap and the permittivities, and pydefect 0.10.1 for the correction", "known_error": "Only two deep acceptors' levels were checked, which were 0.06 and 0.13 eV deeper than measured; it binds localised holes less deeply than our study in r²SCAN, by up to 2 eV in the widest gaps."}, "notes": ["Charges from +1 to −1 were calculated, in a supercell of 48 atoms whose images lie 11.5 Å apart. There, at one mean-value k-point, away from Γ, VASP relaxed nine defect structures with PBEsol, and then, with r²SCAN+rVV10, the best at each charge that the defect held. A relaxation stops, often at its first step in the second functional, once it is predicted to gain under 4 meV more in the first or 8 meV in the second, and that gain is counted. One that runs out of steps may have up to 50 meV left. The size correction (after Kumagai and Oba) uses a static permittivity of 4.0 to 8.8 by axis.", "Only the nearest neighbours are listed, so longer bonds may be left out.", "The remaining notes are on the crystal's structure and ground state.", "The gap in r²SCAN+rVV10 is typically 20 to 30% too narrow, by our tests."], "caution": "Some of these results are doubtful; see the notes after them.", "values": {"host_band_gap_eV": 2.89, "stable_charges": [0, -1], "further_charges_may_be_stable": true, "transition_levels": [{"charges": "0/-1", "above_valence_band_eV": 0.88, "below_conduction_band_eV": 2.01}]}, "structure": {"cell": {"a": 11.293, "b": 5.759, "c": 5.856, "beta": 121.02}, "sites": [["Si", "4b", 0, 0.2467, 0], ["Se", "2a", 0.1249, 0, 0.3472], ["Se", "2a", 0.3727, 0, 0.0863], ["Se", "2a", 0.6225, 0, 0.9012], ["S", "2a", 0.8865, 0, 0.6876]], "relaxed_in": "r²SCAN+rVV10", "starting_structure": "a calculated one from the Open Quantum Materials Database"}, "ground_state": {"method": "r²SCAN+rVV10", "program": "our DFT code", "energy_above_hull_meV_per_atom": 17, "magnetic_order": "none"}, "notes_on_the_results": {"notes": ["VASP then ran HSE06 on three of the defect's structures and on the perfect cell, with the atoms held. Those are the states that were stable in r²SCAN or might become so, and the hybrid hasn't tested any other charge. The valence-band top is the perfect cell's highest level, moved by r²SCAN's step from its k-point to the true top, and the gap of 2.9 eV is HSE06's by our DFT code.", "As the Fermi level rises through the gap, the defect's charge goes from 0 to −1. (0/−1) lies 0.88 eV above the valence-band top and 2.01 eV below the conduction-band bottom. No positive state was found to be stable in the gap (but no starting structure put a second hole into the first one's distortion).", "Counting from the valence-band top, the study from r²SCAN+rVV10's energies, in the same gap, has (0/−1) at 1.27 eV. That study's energy at a charge of 0 isn't plain r²SCAN's, whose self-interaction tends to spread a carrier. The trapped hole's energy is taken from its orbital, as calculated in the same structure without that carrier.", "At a charge of −1, it has 2 Si at 1.69 Å, where S had 2 Si at 2.14 Å, and lies 0.5 Å off the site. At a charge of 0, with one unpaired electron and 91% of the atoms' spin on one N and one Se, it has 2 Si at 1.69 Å, where S had 2 Si at 2.14 Å, and lies 0.7 Å off the site.", "At a charge of −1, HSE06 leaves a force of 0.8 eV/Å, net of any in the perfect cell, on an atom, so that state might gain up to some tenths of an eV by relaxing. With self-interaction taken out, the study in r²SCAN traps a hole 1.27 eV from the valence-band top, at a charge of 0. Methods can differ by half an eV or more on such a carrier, even on one structure.", "At a charge of +1 at least one starting structure didn't settle, or rearranged the whole cell, and is left out.", "HSE06 often makes so wide a gap too narrow, by a few tenths of an eV or, in the widest, by over 2 eV, so levels may lie further from one edge or both than is given, and one just inside the true gap may be missed."]}, "run_times": {"this_property": ["Our DFT code, r²SCAN single point, 2 runs (6 atoms): 9 s (60 k-points) and 13 s (245 k-points) on 4 vCPUs (AMD EPYC).", "Our DFT code, r²SCAN single point with band energies, 3 runs (6 atoms): from 8 s (60 k-points, bands at 15 k-points) to 16 s (60 k-points, bands at 118 k-points) on 4 vCPUs (AMD EPYC), summing to 36 s.", "Our DFT code, HSE06 single point with band energies (6 atoms, 60 k-points, bands at 3 k-points): 42 s on 16 vCPUs (AMD EPYC).", "Our DFT code, r²SCAN DFPT Γ-point phonons, permittivity and Born charges with their ground state (6 atoms, 120 k-points, further k-points of its own for the field's response): 22 s on 16 vCPUs (AMD EPYC).", "pydefect, finite-size charge corrections, 19 runs: 2 to 4 s each on 4 vCPUs (AMD EPYC), summing to 46 s.", "Its runs, timed or not, include those on the perfect crystal, and the semilocal search for the defect's structures."]}}